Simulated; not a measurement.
{"formula": "Y6PtAs2S3", "space_group": "C2/m", "property": "Bader charges", "method": {"name": "r²SCAN, with Bader's analysis of the density", "program": "our DFT code", "known_error": "In our tests on over 100 crystals, our DFT code's and VASP's mean charges of an element differed by 0.01 e in the median, and by about 0.3 e at most, in perchlorates, where our DFT code's match a calculation with all the electrons."}, "notes": ["A Bader charge is not an oxidation state: in a salt it's usually smaller, and in an alloy it also counts how the atoms share the space.", "Our own script averages the atoms' charges, and gives any maximum of the density on a bond between two like atoms of a non-metal or metalloid to those atoms.", "Electrons between the atoms, as in an electride, count as an atom's unless the density has a maximum there.", "The values leave out spin–orbit coupling."], "values": {"mean_charges_e": {"Y": 1.8, "Pt": -2.18, "As": -1.91, "S": -1.59}, "mean_basin_volumes_Å3": {"Y": 15.3, "Pt": 34.1, "As": 32.1, "S": 28.5}}, "structure": {"cell": {"a": 17.603, "b": 3.995, "c": 8.078, "beta": 103.7}, "sites": [["Y", "4i", 0.1661, 0, 0.0816], ["Y", "4i", 0.1674, 0, 0.5825], ["Y", "4i", 0.4983, 0, 0.2454], ["Pt", "2a", 0, 0, 0], ["As", "4i", 0.3339, 0, 0.6669], ["S", "2c", 0, 0, 0.5], ["S", "4i", 0.3299, 0, 0.1678]], "relaxed_in": "r²SCAN", "starting_structure": "a calculated one from the Alexandria database"}, "ground_state": {"method": "r²SCAN", "program": "our DFT code", "energy_above_hull_meV_per_atom": 41, "magnetic_order": "none"}, "run_times": {"this_property": ["Our DFT code, r²SCAN single point with Bader charges (12 atoms, 405 k-points): 20 s on 16 vCPUs (AMD EPYC)."]}}